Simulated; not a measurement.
{"formula": "SrCaTeSe", "space_group": "R3m", "property": "dielectric response", "method": {"name": "r²SCAN perturbation theory for the field, and r²SCAN+rVV10 finite displacements for the vibrations, at 0 K", "program": "dft", "known_error": "In our tests against measurements, in r²SCAN, electronic permittivities of main-group and closed-shell compounds were typically 4% too high (65 crystals), and static ones under 20 were 4% off (85, mostly measured at room temperature)."}, "notes": ["The indices and the reflectance, at normal incidence, hold well below the gap and above the vibrations, and the polarisability is by Clausius and Mossotti's relation. A single permittivity is a mean over directions, and the single index and the reflectance follow from the mean electronic permittivity. The principal indices are listed lowest first, and the birefringence is their spread.", "Tensors have x along a and y in the plane of a and b, and a Born tensor is that of the atom at its site's listed position, with a row for each direction of the field.", "The listed frequencies are harmonic, at Γ and transverse, with each degenerate set given once. Stability away from Γ wasn't calculated.", "The static permittivity is for a cell that keeps its shape, so it leaves out any part from a piezoelectric strain.", "The values leave out spin–orbit coupling.", "The remaining notes are on the crystal's structure and ground state.", "The gap in r²SCAN+rVV10 is typically 20 to 30% too narrow, by our tests.", "With spin–orbit coupling a gap in r²SCAN+rVV10 is usually too narrow, so it needn't be nearer the real one than the gap without."], "values": {"static_permittivity": 10.8, "electronic_permittivity": 5.35, "ionic_permittivity": 5.45, "refractive_index": 2.31, "principal_refractive_indices": [2.308, 2.315, 2.315], "birefringence": 0.007, "reflectance_below_the_gap": 0.157, "electronic_polarisability_Å3_per_formula_unit": 17.6, "static_permittivity_tensor": [[10.8, 0, 0], [0, 10.8, 0], [0, 0, 10.7]], "electronic_permittivity_tensor": [[5.36, 0, 0], [0, 5.36, 0], [0, 0, 5.33]], "born_charges_e": [{"site": "Sr", "mean": 2.38, "tensor": [[2.31, 0, 0], [0, 2.31, 0], [0, 0, 2.51]]}, {"site": "Ca", "mean": 2.33, "tensor": [[2.38, 0, 0], [0, 2.38, 0], [0, 0, 2.23]]}, {"site": "Te", "mean": -2.26, "tensor": [[-2.25, 0, 0], [0, -2.25, 0], [0, 0, -2.28]]}, {"site": "Se", "mean": -2.45, "tensor": [[-2.44, 0, 0], [0, -2.44, 0], [0, 0, -2.45]]}], "infrared_active_frequencies_cm-1": [101, 117, 132, 142, 159, 211], "permittivity_that_each_adds": [0.07, 0.6, 0.14, 1.45, 2.97, 0.21], "other_optical_frequencies_cm-1": [], "highest_polar_longitudinal_frequency_cm-1": 235}, "structure": {"cell": {"a": 4.442, "c": 21.86}, "sites": [["Sr", "3a", 0, 0, 0], ["Ca", "3a", 0, 0, 0.4895], ["Te", "3a", 0, 0, 0.2401], ["Se", "3a", 0, 0, 0.7486]], "relaxed_in": "r²SCAN+rVV10", "starting_structure": "a calculated one from the Alexandria database"}, "ground_state": {"method": "r²SCAN+rVV10", "program": "dft", "energy_above_hull_meV_per_atom": 42, "magnetic_order": "none"}, "notes_on_the_results": {"notes": ["Of the 5.45 that the ions add to the mean permittivity, 2.97 comes from the vibration at 159 cm⁻¹ (kinetic energy 72% Ca and 16% Se), 1.45 from that at 142 cm⁻¹ (47% Sr and 47% Se) and 0.60 from that at 117 cm⁻¹ (56% Sr, 28% Se and 16% Ca). The polar vibrations' mean frequency, weighted by what each adds and taken over inverse squares, is 148 cm⁻¹.", "The lowest optical vibration's kinetic energy is 52% Te, 33% Se and 14% Sr, and the highest one's 83% Ca and 15% Sr."]}, "run_times": {"this_property": ["r²SCAN+rVV10 finite-difference Γ-point phonons with their ground state (4 atoms, 108 k-points): 28 s on 16 vCPUs (Intel Xeon).", "r²SCAN DFPT permittivity and Born charges with their ground state (4 atoms, 108 k-points, further k-points of its own for the field's response): 37 s on 4 vCPUs (AMD EPYC).", "Together these used 9.9 vCPU-minutes."]}}